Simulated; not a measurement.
{"material": "amorphous Mg₀.₆Si₀.₄O₁.₂N₀.₁₃ on 4H-SiC", "family": "amorphous insulators on GaN and silicon carbide", "design": {"channel": "4H-SiC", "host": "Mg", "guest": "Si", "share": 0.4, "nitrogen": 0.1}, "what": "one periodic stack of amorphous Mg₀.₆Si₀.₄O₁.₂N₀.₁₃ and 4H-SiC(0001), with two interfaces", "formula": "Mg30C120H24N8O70Si140", "method": "Quenched from the melt with the learned potential PET-MAD, and partly relaxed in r²SCAN with the channel's inner planes held. The barriers use this stack's line-up, HSE06 edges for the channel, and dielectric-dependent PBE0 edges for the vibrating glass. The channel is two mirrored halves, whose backs are capped with hydrogen and face each other across a gap.", "check_against_measurements": {"summary": "Barriers for holes were compared with 18 photoemission values from three groups, mostly of simple oxides on GaN. A change of insulator within one group's values was 0.63 eV off, against 1.03 eV for predicting no change, but among the metal oxides alone it was hardly better than predicting no change. Barriers for electrons failed the same check (1.6 eV off, no better than no change), and oxynitrides, the interface's own dipole and the other properties are unchecked.", "properties": {"barrier for holes": {"bar": "missed, with an error in a change of 0.63 eV, where 0.5 was allowed and predicting no change gives 1.03", "least_change_taken_as_resolved": "0.65 eV"}}, "failed": {"barrier for electrons": "an error in a change of 1.63 eV, against a bar of 0.50 and 1.60 for predicting no change"}}, "known_limit": "Against 12 measured cases on GaN and SiC, ten of this method's conduction edges were within about 0.8 eV, as often high as low. MgO's was about 3 eV too low, and that of an oxide of Al and Ti 1.5 eV too high. So a change in the barrier for electrons between insulators was no better than predicting none.", "caveats": ["By our own rule, a cell is partly crystallised if its cations' strongest Bragg peak is over half a perfect crystal's. Glassy ones have 0.15 to 0.4 of it, and some lie between.", "The hybrid's gaps of these glasses can miss those of real films by about 2 eV either way. Silica's is 9.9 eV against a measured 8.9 (Afanas'ev and Stesmans, 2000), and MgO's barriers on GaN are 2.3 eV for holes and 0.1 for electrons, against a measured 1.2 and 2.8 (Supardan and colleagues, 2019)."], "why_null": "On GaN, this method put the conduction edge about 3 eV too low for MgO, and 1.5 eV too high for an oxide of Al and Ti, so it gives no barrier for electrons for insulators like those.", "quench_ps": 13.8, "partly_crystallised": false, "strongest_bragg_peak_of_the_cations": 0.216, "barriers_ev": {"electrons": null, "holes": 1.96}, "r2scan_gap_at_one_k_point_ev": 2.438, "largest_force_left_ev_angstrom": 0.06, "structure_from_learned_potential": {"lattice_angstrom": [[9.228, 5.328, 0.0], [-9.228, 5.328, 0.0], [0.0, 0.0, 45.61]], "sites_fractional": [["Si", 0.0045, 0.4988, 0.6004], ["Si", 0.1713, 0.8348, 0.6009], ["Si", 0.0027, 0.999, 0.6021], ["Si", 0.1689, 0.3414, 0.602], ["Si", 0.3346, 0.6679, 0.5985], ["Si", 0.3355, 0.1658, 0.6025], ["Si", 0.5026, 0.509, 0.6011], ["Si", 0.6727, 0.8335, 0.5995], ["Si", 0.5053, 0.0027, 0.6018], ["Si", 0.671, 0.3328, 0.6017], ["Si", 0.838, 0.6667, 0.6005], ["Si", 0.8365, 0.1672, 0.6017], ["C", 0.1679, 0.6667, 0.5862], ["C", 0.338, 0.0025, 0.5875], ["C", 0.1694, 0.1702, 0.5896], ["C", 0.3361, 0.5019, 0.5864], ["C", 0.5041, 0.8351, 0.5874], ["C", 0.5025, 0.3371, 0.5896], ["C", 0.6707, 0.6672, 0.5864], ["C", 0.8375, 0.0012, 0.5876], ["C", 0.6696, 0.1674, 0.5873], ["C", 0.8367, 0.4987, 0.5873], ["C", 0.0036, 0.8348, 0.5872], ["C", 0.0014, 0.3326, 0.5868], ["Si", 0.1663, 0.6665, 0.5452], ["Si", 0.3342, 0.0007, 0.5459], ["Si", 0.167, 0.1673, 0.5466], ["Si", 0.3336, 0.4999, 0.5452], ["Si", 0.5007, 0.834, 0.5455], ["Si", 0.5003, 0.334, 0.5465], ["Si", 0.6672, 0.6665, 0.5453], ["Si", 0.8343, 0.0003, 0.5458], ["Si", 0.6671, 0.167, 0.5459], ["Si", 0.8339, 0.4994, 0.5458], ["Si", 0.0005, 0.8337, 0.5458], ["Si", 1.0, 0.3331, 0.5456], ["C", 0.1667, 0.5, 0.5319], ["C", 0.3333, 0.8333, 0.5319], ["C", 0.1667, 1.0, 0.5319], ["C", 0.3333, 0.3333, 0.5319], ["C", 0.5, 0.6667, 0.5319], ["C", 0.5, 0.1667, 0.5319], ["C", 0.6667, 0.5, 0.5319], ["C", 0.8333, 0.8333, 0.5319], ["C", 0.6667, 1.0, 0.5319], ["C", 0.8333, 0.3333, 0.5319], ["C", 0.0, 0.6667, 0.5319], ["C", 0.0, 0.1667, 0.5319], ["Si", 0.1667, 0.5, 0.4904], ["Si", 0.3333, 0.8333, 0.4904], ["Si", 0.1667, 1.0, 0.4904], ["Si", 0.3333, 0.3333, 0.4904], ["Si", 0.5, 0.6667, 0.4904], ["Si", 0.5, 0.1667, 0.4904], ["Si", 0.6667, 0.5, 0.4904], ["Si", 0.8333, 0.8333, 0.4904], ["Si", 0.6667, 1.0, 0.4904], ["Si", 0.8333, 0.3333, 0.4904], ["Si", 0.0, 0.6667, 0.4904], ["Si", 0.0, 0.1667, 0.4904], ["C", 0.1667, 0.6667, 0.4766], ["C", 0.3333, 0.0, 0.4766], ["C", 0.1667, 0.1667, 0.4766], ["C", 0.3333, 0.5, 0.4766], ["C", 0.5, 0.8333, 0.4766], ["C", 0.5, 0.3333, 0.4766], ["C", 0.6667, 0.6667, 0.4766], ["C", 0.8333, 0.0, 0.4766], ["C", 0.6667, 0.1667, 0.4766], ["C", 0.8333, 0.5, 0.4766], ["C", 0.0, 0.8333, 0.4766], ["C", 0.0, 0.3333, 0.4766], ["Si", 0.1667, 0.6667, 0.4352], ["Si", 0.3333, 0.0, 0.4352], ["Si", 0.1667, 0.1667, 0.4352], ["Si", 0.3333, 0.5, 0.4352], ["Si", 0.5, 0.8333, 0.4352], ["Si", 0.5, 0.3333, 0.4352], ["Si", 0.6667, 0.6667, 0.4352], ["Si", 0.8333, 0.0, 0.4352], ["Si", 0.6667, 0.1667, 0.4352], ["Si", 0.8333, 0.5, 0.4352], ["Si", 0.0, 0.8333, 0.4352], ["Si", 0.0, 0.3333, 0.4352], ["C", 1.0, 0.5, 0.4215], ["C", 0.1667, 0.8333, 0.4215], ["C", 0.0, 0.0, 0.4215], ["C", 0.1667, 0.3333, 0.4215], ["C", 0.3333, 0.6667, 0.4215], ["C", 0.3333, 0.1667, 0.4215], ["C", 0.5, 0.5, 0.4215], ["C", 0.6667, 0.8333, 0.4215], ["C", 0.5, 1.0, 0.4215], ["C", 0.6667, 0.3333, 0.4215], ["C", 0.8333, 0.6667, 0.4215], ["C", 0.8333, 0.1667, 0.4215], ["Si", 1.0, 0.5, 0.38], ["Si", 0.1667, 0.8333, 0.38], ["Si", 0.0, 0.0, 0.38], ["Si", 0.1667, 0.3333, 0.38], ["Si", 0.3333, 0.6667, 0.38], ["Si", 0.3333, 0.1667, 0.38], ["Si", 0.5, 0.5, 0.38], ["Si", 0.6667, 0.8333, 0.38], ["Si", 0.5, 1.0, 0.38], ["Si", 0.6667, 0.3333, 0.38], ["Si", 0.8333, 0.6667, 0.38], ["Si", 0.8333, 0.1667, 0.38], ["C", 0.1667, 0.6667, 0.3662], ["C", 0.3333, 0.0, 0.3662], ["C", 0.1667, 0.1667, 0.3662], ["C", 0.3333, 0.5, 0.3662], ["C", 0.5, 0.8333, 0.3662], ["C", 0.5, 0.3333, 0.3662], ["C", 0.6667, 0.6667, 0.3662], ["C", 0.8333, 0.0, 0.3662], ["C", 0.6667, 0.1667, 0.3662], ["C", 0.8333, 0.5, 0.3662], ["C", 0.0, 0.8333, 0.3662], ["C", 0.0, 0.3333, 0.3662], ["H", 0.1667, 0.6667, 0.3427], ["H", 0.3333, 0.0, 0.3427], ["H", 0.1667, 0.1667, 0.3427], ["H", 0.3333, 0.5, 0.3427], ["H", 0.5, 0.8333, 0.3427], ["H", 0.5, 0.3333, 0.3427], ["H", 0.6667, 0.6667, 0.3427], ["H", 0.8333, 0.0, 0.3427], ["H", 0.6667, 0.1667, 0.3427], ["H", 0.8333, 0.5, 0.3427], ["H", 0.0, 0.8333, 0.3427], ["H", 0.0, 0.3333, 0.3427], ["Si", 0.998, 0.5032, 0.0021], ["Si", 0.1669, 0.8393, 0.0035], ["Si", 0.9956, 0.0014, 0.0027], ["Si", 0.1672, 0.3485, 0.9991], ["Si", 0.3352, 0.6743, 0.0016], ["Si", 0.3324, 0.1721, 0.9989], ["Si", 0.5049, 0.502, 0.9965], ["Si", 0.6578, 0.8277, 0.001], ["Si", 0.4969, 0.0022, 0.0004], ["Si", 0.6683, 0.3369, 0.9982], ["Si", 0.8364, 0.6734, 0.9994], ["Si", 0.8287, 0.159, 0.9976], ["C", 0.1657, 0.6696, 0.0149], ["C", 0.3327, 0.0069, 0.0144], ["C", 0.165, 0.175, 0.0116], ["C", 0.3378, 0.5055, 0.0125], ["C", 0.4978, 0.8372, 0.0152], ["C", 0.4999, 0.3351, 0.0124], ["C", 0.6666, 0.665, 0.0134], ["C", 0.8286, 0.9968, 0.0145], ["C", 0.6677, 0.1694, 0.0125], ["C", 0.8331, 0.5042, 0.0133], ["C", 0.9996, 0.8375, 0.0154], ["C", 0.9967, 0.3338, 0.0128], ["Si", 0.1666, 0.6671, 0.0561], ["Si", 0.334, 0.002, 0.0556], ["Si", 0.1668, 0.169, 0.0549], ["Si", 0.3348, 0.5007, 0.0548], ["Si", 0.4997, 0.834, 0.0559], ["Si", 0.5003, 0.3337, 0.0544], ["Si", 0.6664, 0.6656, 0.0548], ["Si", 0.8321, 0.9992, 0.0555], ["Si", 0.6672, 0.1674, 0.0544], ["Si", 0.8328, 0.5005, 0.0551], ["Si", 0.999, 0.8336, 0.0562], ["Si", 0.9991, 0.3327, 0.055], ["C", 0.1667, 0.5, 0.0689], ["C", 0.3333, 0.8333, 0.0689], ["C", 0.1667, 1.0, 0.0689], ["C", 0.3333, 0.3333, 0.0689], ["C", 0.5, 0.6667, 0.0689], ["C", 0.5, 0.1667, 0.0689], ["C", 0.6667, 0.5, 0.0689], ["C", 0.8333, 0.8333, 0.0689], ["C", 0.6667, 1.0, 0.0689], ["C", 0.8333, 0.3333, 0.0689], ["C", 0.0, 0.6667, 0.0689], ["C", 0.0, 0.1667, 0.0689], ["Si", 0.1667, 0.5, 0.1104], ["Si", 0.3333, 0.8333, 0.1104], ["Si", 0.1667, 1.0, 0.1104], ["Si", 0.3333, 0.3333, 0.1104], ["Si", 0.5, 0.6667, 0.1104], ["Si", 0.5, 0.1667, 0.1104], ["Si", 0.6667, 0.5, 0.1104], ["Si", 0.8333, 0.8333, 0.1104], ["Si", 0.6667, 1.0, 0.1104], ["Si", 0.8333, 0.3333, 0.1104], ["Si", 0.0, 0.6667, 0.1104], ["Si", 0.0, 0.1667, 0.1104], ["C", 0.1667, 0.6667, 0.1242], ["C", 0.3333, 0.0, 0.1242], ["C", 0.1667, 0.1667, 0.1242], ["C", 0.3333, 0.5, 0.1242], ["C", 0.5, 0.8333, 0.1242], ["C", 0.5, 0.3333, 0.1242], ["C", 0.6667, 0.6667, 0.1242], ["C", 0.8333, 0.0, 0.1242], ["C", 0.6667, 0.1667, 0.1242], ["C", 0.8333, 0.5, 0.1242], ["C", 0.0, 0.8333, 0.1242], ["C", 0.0, 0.3333, 0.1242], ["Si", 0.1667, 0.6667, 0.1656], ["Si", 0.3333, 0.0, 0.1656], ["Si", 0.1667, 0.1667, 0.1656], ["Si", 0.3333, 0.5, 0.1656], ["Si", 0.5, 0.8333, 0.1656], ["Si", 0.5, 0.3333, 0.1656], ["Si", 0.6667, 0.6667, 0.1656], ["Si", 0.8333, 0.0, 0.1656], ["Si", 0.6667, 0.1667, 0.1656], ["Si", 0.8333, 0.5, 0.1656], ["Si", 0.0, 0.8333, 0.1656], ["Si", 0.0, 0.3333, 0.1656], ["C", 1.0, 0.5, 0.1793], ["C", 0.1667, 0.8333, 0.1793], ["C", 0.0, 0.0, 0.1793], ["C", 0.1667, 0.3333, 0.1793], ["C", 0.3333, 0.6667, 0.1793], ["C", 0.3333, 0.1667, 0.1793], ["C", 0.5, 0.5, 0.1793], ["C", 0.6667, 0.8333, 0.1793], ["C", 0.5, 1.0, 0.1793], ["C", 0.6667, 0.3333, 0.1793], ["C", 0.8333, 0.6667, 0.1793], ["C", 0.8333, 0.1667, 0.1793], ["Si", 1.0, 0.5, 0.2208], ["Si", 0.1667, 0.8333, 0.2208], ["Si", 0.0, 0.0, 0.2208], ["Si", 0.1667, 0.3333, 0.2208], ["Si", 0.3333, 0.6667, 0.2208], ["Si", 0.3333, 0.1667, 0.2208], ["Si", 0.5, 0.5, 0.2208], ["Si", 0.6667, 0.8333, 0.2208], ["Si", 0.5, 1.0, 0.2208], ["Si", 0.6667, 0.3333, 0.2208], ["Si", 0.8333, 0.6667, 0.2208], ["Si", 0.8333, 0.1667, 0.2208], ["C", 0.1667, 0.6667, 0.2346], ["C", 0.3333, 0.0, 0.2346], ["C", 0.1667, 0.1667, 0.2346], ["C", 0.3333, 0.5, 0.2346], ["C", 0.5, 0.8333, 0.2346], ["C", 0.5, 0.3333, 0.2346], ["C", 0.6667, 0.6667, 0.2346], ["C", 0.8333, 0.0, 0.2346], ["C", 0.6667, 0.1667, 0.2346], ["C", 0.8333, 0.5, 0.2346], ["C", 0.0, 0.8333, 0.2346], ["C", 0.0, 0.3333, 0.2346], ["H", 0.1667, 0.6667, 0.2581], ["H", 0.3333, 0.0, 0.2581], ["H", 0.1667, 0.1667, 0.2581], ["H", 0.3333, 0.5, 0.2581], ["H", 0.5, 0.8333, 0.2581], ["H", 0.5, 0.3333, 0.2581], ["H", 0.6667, 0.6667, 0.2581], ["H", 0.8333, 0.0, 0.2581], ["H", 0.6667, 0.1667, 0.2581], ["H", 0.8333, 0.5, 0.2581], ["H", 0.0, 0.8333, 0.2581], ["H", 0.0, 0.3333, 0.2581], ["Mg", 0.0094, 0.6774, 0.6584], ["O", 0.2614, 0.4971, 0.7469], ["Si", 0.1691, 0.5436, 0.9497], ["O", 0.4503, 0.1096, 0.755], ["Si", 0.8881, 0.4837, 0.7157], ["O", 0.3534, 0.2884, 0.9052], ["O", 0.8341, 0.058, 0.8563], ["O", 0.9942, 0.9867, 0.9647], ["O", 0.4015, 0.4352, 0.7897], ["O", 0.5085, 0.1609, 0.917], ["O", 0.0883, 0.8975, 0.9195], ["O", 0.002, 0.9919, 0.638], ["Mg", 0.9363, 0.9642, 0.8359], ["O", 0.515, 0.4973, 0.9604], ["O", 0.5271, 0.7244, 0.7841], ["Mg", 0.2401, 0.0616, 0.7701], ["Si", 0.3207, 0.3819, 0.756], ["Mg", 0.3312, 0.0048, 0.9409], ["O", 0.8669, 0.9693, 0.6887], ["Mg", 0.0736, 0.8753, 0.8771], ["O", 0.6341, 0.6321, 0.6839], ["O", 0.778, 0.7747, 0.8128], ["O", 0.9322, 0.27, 0.7701], ["O", 0.3516, 0.9029, 0.9066], ["O", 0.8283, 0.4933, 0.6836], ["Mg", 0.405, 0.5372, 0.876], ["O", 0.0187, 0.4977, 0.6372], ["Mg", 0.6223, 0.9612, 0.9433], ["O", 0.9497, 0.645, 0.7297], ["O", 0.6808, 0.357, 0.9627], ["O", 0.7949, 0.7512, 0.75], ["N", 0.8755, 0.6048, 0.7883], ["Mg", 0.6044, 0.5912, 0.7697], ["Mg", 0.5435, 0.2849, 0.7303], ["O", 0.1586, 0.8533, 0.9674], ["O", 0.0046, 0.8324, 0.6865], ["Mg", 0.8063, 0.774, 0.7068], ["N", 0.1754, 0.2142, 0.7621], ["O", 0.0133, 0.5114, 0.9648], ["O", 0.0307, 0.8251, 0.8292], ["Mg", 0.8573, 0.231, 0.7272], ["O", 0.6799, 0.8256, 0.6359], ["O", 0.865, 0.812, 0.8741], ["O", 0.3394, 0.1571, 0.6387], ["Mg", 0.4865, 0.2223, 0.8344], ["O", 0.1391, 0.3221, 0.8126], ["N", 0.0091, 0.4275, 0.7122], ["Mg", 0.3424, 0.6959, 0.7639], ["O", 0.4665, 0.272, 0.6868], ["O", 0.6096, 0.635, 0.8896], ["O", 0.8357, 0.1662, 0.6373], ["Mg", 0.2224, 0.834, 0.8255], ["O", 0.1746, 0.3915, 0.9608], ["Mg", 0.9975, 0.1872, 0.8792], ["O", 0.6236, 0.8026, 0.9666], ["O", 0.3916, 0.6973, 0.8884], ["Mg", 0.572, 0.1629, 0.6662], ["O", 0.3297, 0.6623, 0.6348], ["Si", 0.1954, 0.5461, 0.714], ["Si", 0.2638, 0.2509, 0.8739], ["Mg", 0.8702, 0.3331, 0.6634], ["O", 0.3118, 0.6697, 0.9656], ["O", 0.7774, 0.5728, 0.8467], ["Si", 0.4527, 0.7253, 0.8167], ["O", 0.6266, 0.998, 0.9012], ["Si", 0.268, 0.7339, 0.8932], ["Si", 0.0147, 0.8436, 0.9502], ["Mg", 0.8191, 0.3859, 0.781], ["O", 0.1558, 0.6016, 0.9178], ["O", 0.7877, 0.5556, 0.9055], ["O", 0.8381, 0.6568, 0.6359], ["O", 0.675, 0.3302, 0.6381], ["Mg", 0.5142, 0.3248, 0.9358], ["O", 0.5247, 0.8051, 0.677], ["Mg", 0.8468, 0.5111, 0.9413], ["Si", 0.5157, 0.0996, 0.7868], ["Si", 0.5661, 0.6994, 0.6595], ["O", 0.3255, 0.176, 0.9623], ["O", 0.7584, 0.3651, 0.7378], ["O", 0.609, 0.0185, 0.792], ["Si", 0.0091, 0.9797, 0.6732], ["O", 0.1772, 0.8292, 0.6359], ["Si", 0.3162, 0.1281, 0.674], ["Mg", 0.6818, 0.5012, 0.6584], ["O", 0.5114, 0.0022, 0.6378], ["Mg", 0.4321, 0.4504, 0.6971], ["O", 0.1745, 0.3788, 0.637], ["O", 0.7274, 0.1676, 0.6906], ["Mg", 0.3502, 0.8374, 0.6613], ["N", 0.8605, 0.6948, 0.9615], ["O", 0.3176, 0.7432, 0.8051], ["O", 0.5264, 0.097, 0.8601], ["Mg", 0.1619, 0.8243, 0.715], ["O", 0.512, 0.5424, 0.6379], ["O", 0.5718, 0.8392, 0.8386], ["Si", 0.5113, 0.0487, 0.8945], ["O", 0.3325, 0.9929, 0.6861], ["O", 0.171, 0.6525, 0.6771], ["Mg", 0.6976, 0.8725, 0.881], ["Mg", 0.6716, 0.6889, 0.9383], ["O", 0.0932, 0.8689, 0.7573], ["O", 0.1653, 0.1162, 0.6842], ["Mg", 0.219, 0.2572, 0.9366], ["Si", 0.7596, 0.6372, 0.8788], ["O", 0.1928, 0.3569, 0.8772], ["Si", 0.2037, 0.5291, 0.6568], ["N", 0.4777, 0.4289, 0.7385], ["N", 0.8236, 0.1233, 0.9615], ["O", 0.4787, 0.9882, 0.9654], ["Si", 0.3123, 0.3978, 0.8205], ["O", 0.3781, 0.5655, 0.8332], ["O", 0.6255, 0.2623, 0.8011], ["O", 0.0268, 0.1619, 0.9205], ["O", 0.9347, 0.0538, 0.7969], ["O", 0.1287, 0.0862, 0.8676], ["Mg", 0.7283, 0.9027, 0.7903], ["Mg", 0.7205, 0.0023, 0.6666], ["Si", 0.9314, 0.7247, 0.7596], ["Si", 0.899, 0.0487, 0.9411], ["O", 0.2482, 0.7084, 0.7297], ["O", 0.1774, 0.7575, 0.8674], ["N", 0.3759, 0.3209, 0.8445], ["Si", 0.8661, 0.6902, 0.8195], ["Mg", 0.6615, 0.0487, 0.838], ["O", 0.3619, 0.0402, 0.8068], ["Si", 0.0419, 0.2153, 0.7838], ["O", 0.7882, 0.9039, 0.9236], ["N", 0.28, 0.4999, 0.6874]]}, "structure_after_r2scan": {"lattice_angstrom": [[9.228, 5.328, 0.0], [-9.228, 5.328, 0.0], [0.0, 0.0, 45.61]], "sites_fractional": [["Si", 0.0018, 0.4967, 0.6002], ["Si", 0.1694, 0.833, 0.6005], ["Si", 0.0005, 0.9962, 0.6022], ["Si", 0.1665, 0.3398, 0.6023], ["Si", 0.3321, 0.665, 0.5986], ["Si", 0.3333, 0.1633, 0.6022], ["Si", 0.5006, 0.5065, 0.6008], ["Si", 0.671, 0.8311, 0.5994], ["Si", 0.5033, 0.9997, 0.6013], ["Si", 0.6686, 0.3295, 0.6014], ["Si", 0.8352, 0.6638, 0.6004], ["Si", 0.8348, 0.1644, 0.6013], ["C", 0.1663, 0.6649, 0.5861], ["C", 0.3365, 0.0008, 0.5872], ["C", 0.1672, 0.1683, 0.5898], ["C", 0.3341, 0.4996, 0.5865], ["C", 0.5021, 0.8321, 0.5873], ["C", 0.5004, 0.3348, 0.5895], ["C", 0.6688, 0.6651, 0.5863], ["C", 0.836, 0.9987, 0.5874], ["C", 0.6681, 0.1649, 0.587], ["C", 0.8343, 0.4965, 0.5871], ["C", 0.0013, 0.8326, 0.5872], ["C", 0.9996, 0.3307, 0.5867], ["Si", 0.1661, 0.6661, 0.5453], ["Si", 0.334, 0.0004, 0.5459], ["Si", 0.1665, 0.167, 0.5468], ["Si", 0.3332, 0.4994, 0.5454], ["Si", 0.5003, 0.8334, 0.5456], ["Si", 0.5, 0.3337, 0.5465], ["Si", 0.667, 0.6662, 0.5453], ["Si", 0.8341, 0.9999, 0.5459], ["Si", 0.6669, 0.1665, 0.5458], ["Si", 0.8336, 0.499, 0.5458], ["Si", 0.0001, 0.8333, 0.5459], ["Si", 0.9997, 0.3327, 0.5457], ["C", 0.1667, 0.5, 0.5319], ["C", 0.3333, 0.8333, 0.5319], ["C", 0.1667, 1.0, 0.5319], ["C", 0.3333, 0.3333, 0.5319], ["C", 0.5, 0.6667, 0.5319], ["C", 0.5, 0.1667, 0.5319], ["C", 0.6667, 0.5, 0.5319], ["C", 0.8333, 0.8333, 0.5319], ["C", 0.6667, 1.0, 0.5319], ["C", 0.8333, 0.3333, 0.5319], ["C", 0.0, 0.6667, 0.5319], ["C", 0.0, 0.1667, 0.5319], ["Si", 0.1667, 0.5, 0.4904], ["Si", 0.3333, 0.8333, 0.4904], ["Si", 0.1667, 1.0, 0.4904], ["Si", 0.3333, 0.3333, 0.4904], ["Si", 0.5, 0.6667, 0.4904], ["Si", 0.5, 0.1667, 0.4904], ["Si", 0.6667, 0.5, 0.4904], ["Si", 0.8333, 0.8333, 0.4904], ["Si", 0.6667, 1.0, 0.4904], ["Si", 0.8333, 0.3333, 0.4904], ["Si", 0.0, 0.6667, 0.4904], ["Si", 0.0, 0.1667, 0.4904], ["C", 0.1667, 0.6667, 0.4766], ["C", 0.3333, 0.0, 0.4766], ["C", 0.1667, 0.1667, 0.4766], ["C", 0.3333, 0.5, 0.4766], ["C", 0.5, 0.8333, 0.4766], ["C", 0.5, 0.3333, 0.4766], ["C", 0.6667, 0.6667, 0.4766], ["C", 0.8333, 0.0, 0.4766], ["C", 0.6667, 0.1667, 0.4766], ["C", 0.8333, 0.5, 0.4766], ["C", 0.0, 0.8333, 0.4766], ["C", 0.0, 0.3333, 0.4766], ["Si", 0.1667, 0.6667, 0.4352], ["Si", 0.3333, 0.0, 0.4352], ["Si", 0.1667, 0.1667, 0.4352], ["Si", 0.3333, 0.5, 0.4352], ["Si", 0.5, 0.8333, 0.4352], ["Si", 0.5, 0.3333, 0.4352], ["Si", 0.6667, 0.6667, 0.4352], ["Si", 0.8333, 0.0, 0.4352], ["Si", 0.6667, 0.1667, 0.4352], ["Si", 0.8333, 0.5, 0.4352], ["Si", 0.0, 0.8333, 0.4352], ["Si", 0.0, 0.3333, 0.4352], ["C", 1.0, 0.5, 0.4215], ["C", 0.1667, 0.8333, 0.4215], ["C", 0.0, 0.0, 0.4215], ["C", 0.1667, 0.3333, 0.4215], ["C", 0.3333, 0.6667, 0.4215], ["C", 0.3333, 0.1667, 0.4215], ["C", 0.5, 0.5, 0.4215], ["C", 0.6667, 0.8333, 0.4215], ["C", 0.5, 1.0, 0.4215], ["C", 0.6667, 0.3333, 0.4215], ["C", 0.8333, 0.6667, 0.4215], ["C", 0.8333, 0.1667, 0.4215], ["Si", 1.0, 0.5, 0.38], ["Si", 0.1667, 0.8333, 0.38], ["Si", 0.0, 0.0, 0.38], ["Si", 0.1667, 0.3333, 0.38], ["Si", 0.3333, 0.6667, 0.38], ["Si", 0.3333, 0.1667, 0.38], ["Si", 0.5, 0.5, 0.38], ["Si", 0.6667, 0.8333, 0.38], ["Si", 0.5, 1.0, 0.38], ["Si", 0.6667, 0.3333, 0.38], ["Si", 0.8333, 0.6667, 0.38], ["Si", 0.8333, 0.1667, 0.38], ["C", 0.1667, 0.6667, 0.3662], ["C", 0.3333, 0.0, 0.3662], ["C", 0.1667, 0.1667, 0.3662], ["C", 0.3333, 0.5, 0.3662], ["C", 0.5, 0.8333, 0.3662], ["C", 0.5, 0.3333, 0.3662], ["C", 0.6667, 0.6667, 0.3662], ["C", 0.8333, 0.0, 0.3662], ["C", 0.6667, 0.1667, 0.3662], ["C", 0.8333, 0.5, 0.3662], ["C", 0.0, 0.8333, 0.3662], ["C", 0.0, 0.3333, 0.3662], ["H", 0.1667, 0.6667, 0.3427], ["H", 0.3333, 0.0, 0.3427], ["H", 0.1667, 0.1667, 0.3427], ["H", 0.3333, 0.5, 0.3427], ["H", 0.5, 0.8333, 0.3427], ["H", 0.5, 0.3333, 0.3427], ["H", 0.6667, 0.6667, 0.3427], ["H", 0.8333, 0.0, 0.3427], ["H", 0.6667, 0.1667, 0.3427], ["H", 0.8333, 0.5, 0.3427], ["H", 0.0, 0.8333, 0.3427], ["H", 0.0, 0.3333, 0.3427], ["Si", 0.9969, 0.5002, 0.0024], ["Si", 0.1664, 0.8368, 0.0034], ["Si", 0.9955, 0.9993, 0.0026], ["Si", 0.1661, 0.3453, 0.9993], ["Si", 0.3335, 0.6714, 0.0013], ["Si", 0.3318, 0.1694, 0.9984], ["Si", 0.5034, 0.4994, 0.9963], ["Si", 0.6567, 0.8262, 0.0008], ["Si", 0.4958, 0.0002, 0.0001], ["Si", 0.666, 0.3332, 0.9978], ["Si", 0.8352, 0.6708, 0.9991], ["Si", 0.8285, 0.157, 0.9973], ["C", 0.1647, 0.6676, 0.0149], ["C", 0.3321, 0.0045, 0.0143], ["C", 0.1644, 0.1727, 0.0116], ["C", 0.3368, 0.5034, 0.0125], ["C", 0.4965, 0.8352, 0.015], ["C", 0.4988, 0.3329, 0.0123], ["C", 0.6658, 0.6636, 0.0131], ["C", 0.8284, 0.9948, 0.0143], ["C", 0.6669, 0.1671, 0.0123], ["C", 0.8314, 0.5015, 0.0132], ["C", 0.999, 0.8353, 0.0153], ["C", 0.9959, 0.3316, 0.013], ["Si", 0.1665, 0.6669, 0.056], ["Si", 0.334, 0.0017, 0.0554], ["Si", 0.1667, 0.1687, 0.0547], ["Si", 0.3348, 0.5005, 0.0546], ["Si", 0.4993, 0.8336, 0.0556], ["Si", 0.5, 0.3332, 0.0542], ["Si", 0.6664, 0.6653, 0.0546], ["Si", 0.8319, 0.9988, 0.0553], ["Si", 0.667, 0.1669, 0.0542], ["Si", 0.8323, 0.5, 0.0549], ["Si", 0.9988, 0.8331, 0.0561], ["Si", 0.9988, 0.3321, 0.0549], ["C", 0.1667, 0.5, 0.0689], ["C", 0.3333, 0.8333, 0.0689], ["C", 0.1667, 1.0, 0.0689], ["C", 0.3333, 0.3333, 0.0689], ["C", 0.5, 0.6667, 0.0689], ["C", 0.5, 0.1667, 0.0689], ["C", 0.6667, 0.5, 0.0689], ["C", 0.8333, 0.8333, 0.0689], ["C", 0.6667, 1.0, 0.0689], ["C", 0.8333, 0.3333, 0.0689], ["C", 0.0, 0.6667, 0.0689], ["C", 0.0, 0.1667, 0.0689], ["Si", 0.1667, 0.5, 0.1104], ["Si", 0.3333, 0.8333, 0.1104], ["Si", 0.1667, 1.0, 0.1104], ["Si", 0.3333, 0.3333, 0.1104], ["Si", 0.5, 0.6667, 0.1104], ["Si", 0.5, 0.1667, 0.1104], ["Si", 0.6667, 0.5, 0.1104], ["Si", 0.8333, 0.8333, 0.1104], ["Si", 0.6667, 1.0, 0.1104], ["Si", 0.8333, 0.3333, 0.1104], ["Si", 0.0, 0.6667, 0.1104], ["Si", 0.0, 0.1667, 0.1104], ["C", 0.1667, 0.6667, 0.1242], ["C", 0.3333, 0.0, 0.1242], ["C", 0.1667, 0.1667, 0.1242], ["C", 0.3333, 0.5, 0.1242], ["C", 0.5, 0.8333, 0.1242], ["C", 0.5, 0.3333, 0.1242], ["C", 0.6667, 0.6667, 0.1242], ["C", 0.8333, 0.0, 0.1242], ["C", 0.6667, 0.1667, 0.1242], ["C", 0.8333, 0.5, 0.1242], ["C", 0.0, 0.8333, 0.1242], ["C", 0.0, 0.3333, 0.1242], ["Si", 0.1667, 0.6667, 0.1656], ["Si", 0.3333, 0.0, 0.1656], ["Si", 0.1667, 0.1667, 0.1656], ["Si", 0.3333, 0.5, 0.1656], ["Si", 0.5, 0.8333, 0.1656], ["Si", 0.5, 0.3333, 0.1656], ["Si", 0.6667, 0.6667, 0.1656], ["Si", 0.8333, 0.0, 0.1656], ["Si", 0.6667, 0.1667, 0.1656], ["Si", 0.8333, 0.5, 0.1656], ["Si", 0.0, 0.8333, 0.1656], ["Si", 0.0, 0.3333, 0.1656], ["C", 1.0, 0.5, 0.1793], ["C", 0.1667, 0.8333, 0.1793], ["C", 0.0, 0.0, 0.1793], ["C", 0.1667, 0.3333, 0.1793], ["C", 0.3333, 0.6667, 0.1793], ["C", 0.3333, 0.1667, 0.1793], ["C", 0.5, 0.5, 0.1793], ["C", 0.6667, 0.8333, 0.1793], ["C", 0.5, 1.0, 0.1793], ["C", 0.6667, 0.3333, 0.1793], ["C", 0.8333, 0.6667, 0.1793], ["C", 0.8333, 0.1667, 0.1793], ["Si", 1.0, 0.5, 0.2208], ["Si", 0.1667, 0.8333, 0.2208], ["Si", 0.0, 0.0, 0.2208], ["Si", 0.1667, 0.3333, 0.2208], ["Si", 0.3333, 0.6667, 0.2208], ["Si", 0.3333, 0.1667, 0.2208], ["Si", 0.5, 0.5, 0.2208], ["Si", 0.6667, 0.8333, 0.2208], ["Si", 0.5, 1.0, 0.2208], ["Si", 0.6667, 0.3333, 0.2208], ["Si", 0.8333, 0.6667, 0.2208], ["Si", 0.8333, 0.1667, 0.2208], ["C", 0.1667, 0.6667, 0.2346], ["C", 0.3333, 0.0, 0.2346], ["C", 0.1667, 0.1667, 0.2346], ["C", 0.3333, 0.5, 0.2346], ["C", 0.5, 0.8333, 0.2346], ["C", 0.5, 0.3333, 0.2346], ["C", 0.6667, 0.6667, 0.2346], ["C", 0.8333, 0.0, 0.2346], ["C", 0.6667, 0.1667, 0.2346], ["C", 0.8333, 0.5, 0.2346], ["C", 0.0, 0.8333, 0.2346], ["C", 0.0, 0.3333, 0.2346], ["H", 0.1667, 0.6667, 0.2581], ["H", 0.3333, 0.0, 0.2581], ["H", 0.1667, 0.1667, 0.2581], ["H", 0.3333, 0.5, 0.2581], ["H", 0.5, 0.8333, 0.2581], ["H", 0.5, 0.3333, 0.2581], ["H", 0.6667, 0.6667, 0.2581], ["H", 0.8333, 0.0, 0.2581], ["H", 0.6667, 0.1667, 0.2581], ["H", 0.8333, 0.5, 0.2581], ["H", 0.0, 0.8333, 0.2581], ["H", 0.0, 0.3333, 0.2581], ["Mg", 0.0061, 0.672, 0.6571], ["O", 0.2488, 0.4729, 0.748], ["Si", 0.164, 0.5357, 0.95], ["O", 0.4374, 0.087, 0.7538], ["Si", 0.875, 0.4667, 0.7159], ["O", 0.3497, 0.2873, 0.9037], ["O", 0.8239, 0.0308, 0.8555], ["O", 0.9936, 0.9824, 0.9646], ["O", 0.3897, 0.4083, 0.7898], ["O", 0.5005, 0.1497, 0.9143], ["O", 0.0863, 0.8891, 0.9194], ["O", 0.9969, 0.9849, 0.6381], ["Mg", 0.9254, 0.9402, 0.8349], ["O", 0.5137, 0.4955, 0.9602], ["O", 0.5168, 0.698, 0.785], ["Mg", 0.228, 0.0377, 0.7699], ["Si", 0.3106, 0.3578, 0.7562], ["Mg", 0.3308, 0.0022, 0.9404], ["O", 0.8626, 0.9585, 0.6891], ["Mg", 0.0649, 0.8549, 0.8775], ["O", 0.6322, 0.6257, 0.684], ["O", 0.7643, 0.75, 0.8146], ["O", 0.9199, 0.2423, 0.7692], ["O", 0.3435, 0.8887, 0.9062], ["O", 0.8197, 0.4782, 0.6835], ["Mg", 0.3887, 0.5148, 0.877], ["O", 0.0111, 0.4944, 0.6368], ["Mg", 0.6233, 0.9617, 0.9435], ["O", 0.9253, 0.6277, 0.7294], ["O", 0.6777, 0.3499, 0.9624], ["O", 0.7846, 0.7426, 0.7522], ["N", 0.856, 0.5801, 0.7885], ["Mg", 0.591, 0.5608, 0.7713], ["Mg", 0.5312, 0.2653, 0.7298], ["O", 0.1574, 0.8496, 0.9674], ["O", 0.0017, 0.8227, 0.6862], ["Mg", 0.8058, 0.7619, 0.7079], ["N", 0.1651, 0.1897, 0.761], ["O", 0.0097, 0.5056, 0.9652], ["O", 0.0162, 0.7977, 0.8295], ["Mg", 0.8471, 0.2133, 0.7266], ["O", 0.6803, 0.822, 0.6357], ["O", 0.8566, 0.7781, 0.877], ["O", 0.3354, 0.1524, 0.6383], ["Mg", 0.475, 0.1954, 0.8332], ["O", 0.127, 0.2971, 0.8113], ["N", 0.9995, 0.4152, 0.713], ["Mg", 0.3325, 0.6746, 0.7653], ["O", 0.4625, 0.2656, 0.686], ["O", 0.5958, 0.6192, 0.889], ["O", 0.8339, 0.1609, 0.6368], ["Mg", 0.211, 0.8103, 0.8255], ["O", 0.1717, 0.3856, 0.961], ["Mg", 0.9862, 0.1611, 0.8789], ["O", 0.622, 0.8019, 0.9664], ["O", 0.378, 0.6757, 0.8896], ["Mg", 0.566, 0.1536, 0.6657], ["O", 0.3257, 0.6586, 0.635], ["Si", 0.1841, 0.5209, 0.7169], ["Si", 0.2534, 0.2304, 0.8729], ["Mg", 0.8612, 0.3258, 0.662], ["O", 0.3068, 0.664, 0.9653], ["O", 0.7607, 0.5442, 0.8477], ["Si", 0.4427, 0.7006, 0.8176], ["O", 0.6183, 0.9825, 0.901], ["Si", 0.2587, 0.7185, 0.8937], ["Si", 0.0139, 0.8396, 0.9503], ["Mg", 0.8056, 0.3607, 0.7807], ["O", 0.1434, 0.59, 0.9182], ["O", 0.7403, 0.5057, 0.907], ["O", 0.8324, 0.6501, 0.6358], ["O", 0.6712, 0.3232, 0.6376], ["Mg", 0.5349, 0.3339, 0.9299], ["O", 0.5227, 0.7979, 0.6765], ["Mg", 0.8435, 0.5047, 0.9419], ["Si", 0.5017, 0.0727, 0.7854], ["Si", 0.5684, 0.6952, 0.6592], ["O", 0.3226, 0.1689, 0.9621], ["O", 0.7458, 0.3454, 0.7376], ["O", 0.5924, 0.9889, 0.7901], ["Si", 0.0048, 0.9698, 0.6733], ["O", 0.174, 0.8281, 0.6354], ["Si", 0.3129, 0.1213, 0.6734], ["Mg", 0.6774, 0.4925, 0.6584], ["O", 0.5092, 0.9966, 0.6371], ["Mg", 0.4263, 0.4438, 0.6972], ["O", 0.1709, 0.3792, 0.6373], ["O", 0.7216, 0.1571, 0.6897], ["Mg", 0.347, 0.833, 0.6601], ["N", 0.8588, 0.6904, 0.9608], ["O", 0.3063, 0.7174, 0.8061], ["O", 0.5165, 0.0709, 0.8584], ["Mg", 0.1535, 0.7971, 0.7132], ["O", 0.5098, 0.5397, 0.6378], ["O", 0.5557, 0.8139, 0.8402], ["Si", 0.5026, 0.0312, 0.8932], ["O", 0.3334, 0.9882, 0.6851], ["O", 0.1664, 0.6535, 0.6764], ["Mg", 0.6836, 0.8514, 0.8808], ["Mg", 0.6678, 0.6852, 0.9394], ["O", 0.0808, 0.8446, 0.7581], ["O", 0.1614, 0.1068, 0.6839], ["Mg", 0.2241, 0.2534, 0.9372], ["Si", 0.7391, 0.6068, 0.8799], ["O", 0.1785, 0.3335, 0.8738], ["Si", 0.2007, 0.5285, 0.6578], ["N", 0.4671, 0.4104, 0.7382], ["N", 0.8248, 0.1205, 0.9612], ["O", 0.4785, 0.9874, 0.965], ["Si", 0.299, 0.3715, 0.8205], ["O", 0.3673, 0.5393, 0.8334], ["O", 0.6126, 0.235, 0.7999], ["O", 0.03, 0.1571, 0.9206], ["O", 0.9257, 0.0265, 0.7956], ["O", 0.1186, 0.0634, 0.868], ["Mg", 0.7284, 0.8669, 0.7857], ["Mg", 0.7191, 0.9959, 0.6659], ["Si", 0.918, 0.7056, 0.7607], ["Si", 0.9001, 0.045, 0.9409], ["O", 0.2339, 0.6841, 0.7314], ["O", 0.1673, 0.7378, 0.8675], ["N", 0.3622, 0.2903, 0.8432], ["Si", 0.8505, 0.663, 0.8207], ["Mg", 0.6525, 0.0217, 0.8356], ["O", 0.3486, 0.0136, 0.8056], ["Si", 0.0315, 0.1893, 0.7828], ["O", 0.7897, 0.9005, 0.9232], ["N", 0.2706, 0.4921, 0.6884]]}, "definitions": "The barrier for holes is the channel's valence edge less the insulator's, and that for electrons is the insulator's conduction edge less the channel's. By our own rule, the glass's valence edge passes over one filled level for every 20 anions, which in oxides usually puts it 0.2 to 0.7 eV under the highest, and with nitrogen can put it further. Its conduction edge passes over up to as many empty levels that are spread over fewer than ten atoms.", "run_times": ["r²SCAN and HSE06 on the channel's crystal (8 atoms): 8 s on 16 vCPUs (Intel Xeon).", "melt, quench and vibrations of the glass with PET-MAD, 6 runs (128 atoms): 2,172 to 3,231 s each on 4 vCPUs (AMD EPYC).", "r²SCAN relaxation of the glass in the DFT code, 6 runs (128 atoms): 153 to 487 s each on 16 vCPUs (AMD EPYC, Intel Xeon).", "levels of the glass in the DFT code, once with HSE06 and twice with dielectric-dependent PBE0, 6 runs (128 atoms): 272 to 556 s each on 16 vCPUs (AMD EPYC).", "melt and quench of the insulator on the channel with PET-MAD, 10 runs (296 atoms): 1,374 to 2,069 s each on 16 vCPUs (AMD EPYC).", "r²SCAN relaxation of the stack in the DFT code, 10 runs (392 atoms): 215 to 770 s each on 16 vCPUs (AMD EPYC, Intel Xeon)."]}